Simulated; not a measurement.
{"material": "amorphous SiO₂/largely crystalline HfO₂ with an oxide layer of 75% V and 25% Zr", "family": "dipole layers between amorphous silica and largely crystalline hafnia", "design": {"dopant": "Zr", "codopant": "V", "share": 75}, "added_cations_1e14_per_cm2": {"V": 5.44, "Zr": 1.81}, "method": "Learned potentials made this structure. NEP89 quenched the two films, and PET-MAD relaxed them, and then, with every mass set to 25 u, melted the middle of the stack at 5000 K, held it at 3200 K for 4.5 ps, cooled it to 1400 K in 9 ps and then to 100 K, and relaxed it. r²SCAN at 500 eV (PAW, Γ point, dipole correction) then relaxed it for up to 12 steps, towards 0.12 eV/Å. Atoms tagged 0 stayed where the potentials put them, and those tagged 2 moved as one body. The undoped stacks' and crystalline oxides' values were calculated beforehand in the DFT code, with the same PAW files. A threshold shift is the vacuum step of a blank, which is the same stack with a layer of HfO₂, less this stack's.", "check_against_measurements": "This method missed its check: for six elements, differences between mean shifts were 0.32 V off, where 0.25 was allowed and predicting no change gives 0.44. That supports a large change's direction, and not its size. The other quantities are unchecked. No measured shift was compared for V. No measured shift was compared for Zr.", "limits": "There is no silicon channel, gate metal or fixed charge, and the layer was put at the interface by hand. The potentials have no explicit long-range electrostatics. PET-MAD's energies favour large dipoles more than r²SCAN's do, so it probably exaggerates differences between layers. The slab's free faces can set its gap. The melt's height is fixed by an assumed volume for each oxide, which the added thickness mostly repeats.", "note": "This is one small glass. Its step scatters from glass to glass by 0.6 to 1.2 V, depending on the layer, so only the mean of many is a prediction. A state's shares are as the DFT code divides it among the atoms, and another division would give other shares.", "zero_of_the_shifts": "The blank only adds HfO₂ to HfO₂, which should shift nothing, yet its vacuum step lies 0.26 ± 0.05 V from that of the stack with no layer, for an unknown cause. So the zero of these shifts is unsure by about that much, and those from the blank were mostly more negative than the measured ones. This layer's mean shift is negative from the blank and positive from the stack with no layer, so the calculation doesn't show which way it moves a threshold.", "threshold_shift_of_all_cells_V": {"mean": -0.141, "standard_error": 0.065, "cells": 125, "mean_from_the_stack_with_no_layer": 0.126}, "r2SCAN": {"vacuum_step_hafnia_less_silica_eV": -0.542, "slab_gap_eV": 1.968, "highest_filled_state_shares": {"O": 0.94, "Si": 0.0, "Hf": 0.06, "Zr": 0.0, "V": 0.0}, "lowest_empty_state_shares": {"O": 0.29, "Si": 0.02, "Hf": 0.01, "Zr": 0.0, "V": 0.68}, "threshold_shift_V": 0.088, "largest_force_left_eV_per_angstrom": 0.088, "dopants": {"V": {"effective_coordination_number": 3.89, "oxygen_bond_angstrom": 1.727, "share_of_its_oxygens_on_Si": 0.17, "share_of_its_oxygens_on_Hf": 0.71}, "Zr": {"effective_coordination_number": 4.71, "oxygen_bond_angstrom": 2.039, "share_of_its_oxygens_on_Si": 0.1, "share_of_its_oxygens_on_Hf": 0.6}}, "Si_O_Si_bridges": 42, "oxygens_on_one_Si": 12, "O_O_bonds": 0}, "structure_from_the_learned_potentials": {"cell_angstrom": [10.5, 10.5, 30.0], "elements": "O O Si Si Si O O O Si O O Si O O Si O Si O Si Si O O O O O Si O Si O O O O Si O Si Si O O Si O O O O Si O O O O O O Si O O Si O O O O O O Si O Si O Si Si O O O Si Si O O O O O O O Hf O O Hf O Hf O Hf Hf O Hf O Hf Hf O O Hf O O O Hf O O O O O O Hf O O Hf O O Hf O O Hf O Hf O Hf O Hf Hf Hf O Hf O Hf O O O Hf O O O O O O O O O Hf O O Hf O O O O Zr O O O O V V O O O O O O Zr V V O O O O V O V", "tags": "111000111001100110111010000111100000001000100111101011110011111010111000221111211121221112211211222122211221112111112111122122111212121122111112111111111111111111111111111", "positions_angstrom": [[5.651, 9.274, 12.869], [9.478, 0.842, 10.511], [1.506, 6.263, 11.175], [5.177, 0.056, 6.868], [10.236, 8.836, 7.254], [8.065, 0.122, 8.567], [2.904, 9.043, 12.877], [4.979, 6.564, 12.986], [6.021, 0.313, 12.446], [1.141, 4.42, 7.648], [4.697, 5.555, 5.687], [0.148, 1.177, 11.578], [6.885, 7.434, 16.952], [2.021, 5.082, 5.283], [1.091, 3.98, 6.081], [1.045, 7.7, 11.707], [0.902, 6.022, 15.457], [6.965, 6.523, 6.831], [9.076, 10.061, 9.664], [4.802, 4.14, 9.356], [1.292, 6.298, 9.573], [5.476, 10.496, 8.431], [8.115, 6.796, 9.233], [4.266, 1.364, 6.469], [8.49, 2.088, 6.838], [3.159, 6.142, 5.813], [2.283, 10.496, 5.497], [5.26, 1.032, 9.673], [0.545, 5.036, 11.751], [1.332, 1.683, 10.564], [5.228, 4.943, 10.713], [9.384, 10.019, 6.458], [2.674, 8.983, 6.011], [4.204, 9.258, 6.589], [2.622, 1.268, 6.481], [8.585, 3.684, 6.494], [8.774, 4.814, 7.675], [2.877, 6.382, 7.4], [2.276, 0.702, 9.671], [6.706, 0.15, 6.262], [2.934, 7.616, 5.129], [1.292, 8.655, 6.843], [7.276, 7.509, 13.898], [8.154, 0.487, 6.989], [1.854, 2.555, 5.903], [8.454, 9.007, 10.699], [3.201, 4.443, 9.156], [0.605, 10.263, 12.278], [5.429, 2.63, 9.405], [9.471, 7.399, 7.061], [4.893, 2.731, 13.792], [7.084, 4.106, 5.904], [6.553, 7.405, 11.271], [6.107, 7.722, 12.799], [6.185, 0.439, 10.838], [4.294, 3.988, 12.939], [10.009, 3.853, 5.648], [5.543, 4.683, 8.051], [2.066, 9.663, 10.241], [8.977, 6.696, 11.735], [8.017, 7.48, 10.662], [3.883, 2.536, 15.027], [1.724, 9.19, 11.783], [2.164, 1.002, 8.041], [4.42, 5.33, 12.076], [2.068, 5.464, 8.464], [10.11, 2.178, 12.684], [3.749, 1.003, 10.171], [7.42, 0.793, 13.043], [8.352, 6.4, 7.693], [6.032, 5.204, 6.577], [10.206, 9.215, 8.834], [9.412, 3.297, 23.226], [1.906, 10.158, 22.607], [2.484, 1.809, 20.913], [3.582, 1.298, 17.659], [7.459, 4.07, 17.91], [4.763, 8.747, 18.071], [3.349, 8.558, 23.056], [3.101, 3.648, 18.671], [7.612, 4.252, 21.234], [7.871, 0.03, 19.495], [9.991, 8.641, 24.871], [5.971, 3.456, 22.15], [1.937, 1.563, 24.532], [3.118, 1.521, 22.869], [3.023, 3.353, 16.571], [5.096, 5.593, 21.904], [8.386, 2.339, 13.747], [4.166, 3.34, 23.022], [8.724, 1.378, 23.022], [0.631, 0.062, 20.845], [7.64, 1.089, 21.147], [6.848, 4.714, 23.767], [6.033, 0.027, 22.072], [8.697, 1.926, 18.78], [9.803, 6.991, 22.985], [7.25, 7.704, 24.797], [5.974, 6.578, 23.846], [8.692, 2.98, 15.652], [9.917, 10.133, 22.731], [1.542, 3.513, 22.733], [2.018, 8.609, 24.686], [6.832, 2.099, 23.272], [8.933, 6.01, 19.048], [0.664, 6.884, 24.446], [1.76, 6.773, 22.747], [5.658, 0.742, 19.111], [4.11, 5.224, 19.671], [2.619, 4.878, 20.973], [1.93, 4.988, 24.755], [8.61, 1.393, 16.834], [4.903, 1.579, 21.492], [4.491, 7.421, 15.796], [3.072, 8.852, 14.849], [7.512, 10.23, 17.452], [8.757, 5.201, 22.987], [3.62, 6.379, 18.017], [1.088, 3.494, 20.725], [3.922, 7.463, 20.516], [8.633, 3.884, 19.612], [3.061, 5.134, 23.047], [0.549, 3.346, 24.427], [5.267, 3.597, 20.061], [8.42, 8.501, 23.392], [9.933, 1.381, 24.714], [5.971, 7.308, 20.812], [10.028, 4.669, 21.132], [5.872, 6.284, 19.129], [7.417, 10.294, 23.39], [4.152, 1.998, 19.609], [9.953, 5.172, 24.767], [1.464, 2.005, 16.463], [5.434, 8.349, 22.609], [7.458, 6.915, 22.273], [9.605, 9.732, 19.937], [3.979, 6.724, 24.107], [4.345, 10.482, 23.294], [10.236, 6.213, 16.674], [4.493, 10.062, 15.528], [2.771, 8.186, 18.921], [1.095, 6.949, 19.018], [10.186, 5.848, 14.284], [0.725, 10.231, 24.32], [6.58, 1.881, 16.565], [9.64, 8.439, 15.272], [10.333, 1.891, 21.239], [1.133, 1.086, 18.942], [8.169, 6.966, 15.549], [4.869, 1.353, 12.925], [0.197, 4.15, 18.757], [2.963, 5.862, 11.63], [2.283, 9.436, 17.308], [1.729, 0.645, 17.473], [9.632, 5.425, 12.655], [8.51, 4.237, 12.743], [1.428, 10.097, 14.885], [7.382, 5.172, 15.501], [1.79, 4.747, 15.84], [6.712, 9.179, 20.554], [6.418, 3.072, 14.248], [5.455, 0.251, 17.095], [10.324, 9.965, 15.365], [6.734, 3.817, 16.375], [2.221, 9.516, 20.174], [5.104, 4.168, 16.684], [10.322, 0.022, 17.025], [1.79, 7.292, 15.155], [10.449, 5.857, 18.424], [9.177, 0.634, 14.856], [5.153, 7.242, 17.315]]}, "structure_after_r2SCAN": {"cell_angstrom": [10.5, 10.5, 30.0], "elements": "O O Si Si Si O O O Si O O Si O O Si O Si O Si Si O O O O O Si O Si O O O O Si O Si Si O O Si O O O O Si O O O O O O Si O O Si O O O O O O Si O Si O Si Si O O O Si Si O O O O O O O Hf O O Hf O Hf O Hf Hf O Hf O Hf Hf O O Hf O O O Hf O O O O O O Hf O O Hf O O Hf O O Hf O Hf O Hf O Hf Hf Hf O Hf O Hf O O O Hf O O O O O O O O O Hf O O Hf O O O O Zr O O O O V V O O O O O O Zr V V O O O O V O V", "tags": "111000111001100110111010000111100000001000100111101011110011111010111000221111211121221112211211222122211221112111112111122122111212121122111112111111111111111111111111111", "positions_angstrom": [[5.554, 9.301, 12.869], [9.459, 0.863, 10.491], [1.499, 6.293, 11.179], [5.177, 0.056, 6.868], [10.236, 8.836, 7.254], [8.065, 0.122, 8.567], [2.806, 9.109, 12.969], [5.004, 6.545, 12.998], [5.938, 0.34, 12.463], [1.141, 4.42, 7.648], [4.697, 5.555, 5.687], [0.098, 1.197, 11.587], [6.743, 7.478, 17.002], [2.021, 5.082, 5.283], [1.091, 3.98, 6.081], [1.026, 7.728, 11.705], [0.802, 6.119, 15.529], [6.965, 6.523, 6.831], [9.077, 10.066, 9.662], [4.803, 4.143, 9.358], [1.276, 6.284, 9.575], [5.476, 10.496, 8.431], [8.096, 6.802, 9.233], [4.266, 1.364, 6.469], [8.49, 2.088, 6.838], [3.159, 6.142, 5.813], [2.283, 10.496, 5.497], [5.242, 1.043, 9.668], [0.548, 5.087, 11.812], [1.303, 1.7, 10.587], [5.226, 4.933, 10.724], [9.384, 10.019, 6.458], [2.674, 8.983, 6.011], [4.204, 9.258, 6.589], [2.622, 1.268, 6.481], [8.585, 3.684, 6.494], [8.774, 4.814, 7.675], [2.877, 6.382, 7.4], [2.252, 0.728, 9.686], [6.706, 0.15, 6.262], [2.934, 7.616, 5.129], [1.292, 8.655, 6.843], [7.236, 7.62, 13.906], [8.154, 0.487, 6.989], [1.854, 2.555, 5.903], [8.455, 9.017, 10.696], [3.202, 4.448, 9.155], [0.537, 10.278, 12.274], [5.437, 2.635, 9.395], [9.471, 7.399, 7.061], [4.794, 2.764, 13.802], [7.084, 4.106, 5.904], [6.521, 7.463, 11.268], [6.063, 7.764, 12.801], [6.128, 0.446, 10.856], [4.199, 4.004, 12.923], [10.009, 3.853, 5.648], [5.543, 4.683, 8.051], [2.066, 9.696, 10.28], [8.944, 6.716, 11.743], [7.988, 7.498, 10.661], [3.785, 2.602, 15.048], [1.68, 9.225, 11.813], [2.164, 1.002, 8.041], [4.402, 5.344, 12.073], [2.068, 5.464, 8.464], [10.029, 2.172, 12.708], [3.727, 1.056, 10.151], [7.335, 0.832, 13.059], [8.352, 6.4, 7.693], [6.032, 5.204, 6.577], [10.206, 9.215, 8.834], [9.268, 3.379, 23.325], [1.762, 10.24, 22.706], [2.339, 1.928, 21.011], [3.448, 1.414, 17.735], [7.35, 4.235, 17.886], [4.638, 8.87, 18.118], [3.204, 8.64, 23.154], [3.057, 3.784, 18.666], [7.433, 4.362, 21.298], [7.713, 0.153, 19.594], [9.846, 8.724, 24.969], [5.826, 3.548, 22.256], [1.793, 1.645, 24.631], [2.974, 1.604, 22.968], [2.939, 3.454, 16.591], [4.934, 5.705, 22.022], [8.3, 2.378, 13.777], [4.022, 3.422, 23.12], [8.579, 1.461, 23.12], [0.491, 0.165, 20.94], [7.498, 1.182, 21.25], [6.703, 4.796, 23.865], [5.885, 0.118, 22.187], [8.524, 2.098, 18.889], [9.659, 7.074, 23.084], [7.105, 7.787, 24.896], [5.83, 6.66, 23.944], [8.569, 3.078, 15.67], [9.773, 10.215, 22.829], [1.397, 3.596, 22.831], [1.874, 8.692, 24.784], [6.672, 2.168, 23.357], [8.816, 6.179, 19.13], [0.519, 6.966, 24.544], [1.616, 6.856, 22.846], [5.524, 0.887, 19.171], [3.961, 5.328, 19.758], [2.467, 4.947, 21.051], [1.785, 5.071, 24.854], [8.465, 1.562, 16.943], [4.748, 1.648, 21.574], [4.363, 7.56, 15.849], [2.917, 8.993, 14.95], [7.382, 10.385, 17.532], [8.612, 5.284, 23.086], [3.504, 6.512, 18.083], [0.898, 3.587, 20.85], [3.765, 7.587, 20.601], [8.431, 4.075, 19.656], [2.916, 5.216, 23.145], [0.404, 3.428, 24.525], [5.103, 3.704, 20.189], [8.275, 8.583, 23.491], [9.788, 1.463, 24.813], [5.824, 7.414, 20.914], [9.839, 4.76, 21.229], [5.733, 6.378, 19.242], [7.272, 10.377, 23.489], [4.006, 2.11, 19.703], [9.809, 5.254, 24.866], [1.353, 2.132, 16.537], [5.289, 8.432, 22.707], [7.311, 7.01, 22.373], [9.464, 9.869, 20.007], [3.834, 6.807, 24.206], [4.2, 10.564, 23.392], [10.126, 6.258, 16.736], [4.353, 10.187, 15.608], [2.651, 8.331, 18.994], [0.997, 7.078, 19.072], [10.139, 5.955, 14.314], [0.58, 10.313, 24.419], [6.444, 2.037, 16.624], [9.506, 8.539, 15.483], [10.204, 1.96, 21.392], [0.99, 1.284, 19.04], [8.038, 7.059, 15.599], [4.782, 1.379, 12.942], [0.057, 4.298, 18.857], [2.978, 5.944, 11.605], [2.13, 9.587, 17.373], [1.602, 0.801, 17.581], [9.615, 5.478, 12.691], [8.518, 4.27, 12.764], [1.248, 10.22, 14.947], [7.29, 5.258, 15.42], [1.716, 4.845, 15.858], [6.553, 9.29, 20.633], [6.324, 3.113, 14.248], [5.334, 0.389, 17.162], [10.168, 10.082, 15.503], [6.621, 3.95, 16.349], [2.101, 9.687, 20.21], [4.994, 4.334, 16.623], [10.188, 0.197, 17.137], [1.666, 7.422, 15.286], [10.331, 5.992, 18.503], [8.988, 0.705, 14.965], [4.999, 7.347, 17.37]]}, "run_times": ["melt and quench of 2 cells with the learned potential PET-MAD, 64 runs (171 atoms): 2,370 to 6,006 s each on 4 vCPUs (AMD EPYC, Intel Xeon).", "r²SCAN relaxation, 128 runs (171 atoms): 114 to 1,258 s each on 16 vCPUs (AMD EPYC, Intel Xeon).", "HSE06 single point, 3 runs (171 atoms): 1,173 to 1,382 s each on 16 vCPUs (Intel Xeon)."]}